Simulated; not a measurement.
{"formula": "YAuSb2", "space_group": "P4/nmm", "property": "orbital make-up of the electronic states", "method": {"name": "r²SCAN, with Löwdin's projections of the states", "program": "our DFT code", "known_error": "In our tests on 61 crystals, our DFT code and VASP agreed within 0.05 eV on a centre and 1 point on a share nine times in ten, but another choice of orbitals often changes a share by 10 to 60% of itself, and typically moves a centre by 0.1 eV, or by 0.3 for an early metal's d and 0.7 for a metal's p."}, "notes": ["Our DFT code projects the states on free atoms' orbitals, made orthogonal by Löwdin's method, and our own script averages over energy, so counts and shares are approximate.", "A shell's centre is the mean energy of the middle 80% of its filled states, over all its element's atoms, and its marks are the means around their 10% and 90% points. Its count includes its share of the bonds, so a formally empty shell has one too.", "Energies are from the Fermi level, and states are counted down to −12 eV, or −17 for Y 4d, Sb 5s and Sb 5p. A shell may have gaps between its marks, so its centre is a mean and needn't be a level. Weight in a distant band can pull a mark far out, and the centre too.", "Densities of states are of both spins, and are converged to about 5%, except beside narrow peaks and in dips. Those at the Fermi level are averaged over about 0.1 eV, so beside a steep edge they take in its tail.", "The rest of the states lies in shells that aren't named, such as most elements' outer s, or in no orbital, as between the atoms. Most metals' empty p shells aren't projected on, so their neighbours' counts and shares take in part of that weight.", "The d shell of Y is wide enough to take in part of the neighbours' states, so its weight in the filled states and at the Fermi level can be too high.", "These states are calculated without spin–orbit coupling, which would split Au 5d and Sb 5p."], "structure": {"origin_choice": 2, "cell": {"a": 4.354, "c": 10.23}, "sites": [["Y", "2c", 0.25, 0.25, 0.2563], ["Au", "2a", 0.75, 0.25, 0], ["Sb", "2b", 0.75, 0.25, 0.5], ["Sb", "2c", 0.25, 0.25, 0.8176]], "relaxed_in": "r²SCAN", "starting_structure": "a calculated one from the Alexandria database"}, "values": {"filled_shells": {"Y 4d": {"electrons_per_atom": 2.2, "centre_eV": -2.81, "lower_mark_eV": null, "upper_mark_eV": -0.6}, "Au 5d": {"electrons_per_atom": 9.7, "centre_eV": -4.84, "lower_mark_eV": -6.1, "upper_mark_eV": -3.0}, "Sb 5s": {"electrons_per_atom": 1.6, "centre_eV": -9.55, "lower_mark_eV": -11.3, "upper_mark_eV": -4.3}, "Sb 5p": {"electrons_per_atom": 3.5, "centre_eV": -3.16, "lower_mark_eV": -6.6, "upper_mark_eV": -0.7}}, "states_at_the_fermi_level_per_eV_per_atom": 0.31, "mean_states_per_eV_per_atom_in_ranges_from_the_fermi_level": {"−1.5 to 0 eV": 0.46, "−0.3 to 0 eV": 0.32, "0 to 0.3 eV": 0.21, "0 to 1.5 eV": 0.29}, "shares_at_the_fermi_level_percent": {"Sb 5p": 61, "Y 4d": 21, "Au 5d": 6, "Sb 5s": 5, "the rest": 7}, "states_at_the_fermi_level_per_eV_per_atom_of_its_element": {"Y 4d": 0.26, "Au 5d": 0.072, "Sb 5s": 0.029, "Sb 5p": 0.38}}, "ground_state": {"method": "r²SCAN", "program": "our DFT code", "energy_above_hull_meV_per_atom": 65, "magnetic_order": "none"}, "notes_on_the_results": {"notes": ["Part of Y 4d lies far down, among the s bands, which pull its lower mark down to −8.4 eV, so that isn't given as a value.", "Within 1.5 eV of the Fermi level the density of states, per eV and atom and averaged over about 0.1 eV, is highest (0.80) at +1.45 eV. Within 1.5 eV of the Fermi level it is lowest (0.13) at +0.50 eV."]}, "run_times": {"this_property": ["Our DFT code, r²SCAN single point with density of states (8 atoms, 256 k-points, 1,575-point k-mesh for the density of states): 13 s on 16 vCPUs (AMD EPYC)."]}}